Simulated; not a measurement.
{"formula": "ScCu2Ga", "space_group": "Fm-3m", "property": "optical response and colour of a metal", "method": {"name": "r²SCAN", "program": "dft", "known_error": "In our tests on 21 metals, its reflectance near 633 nm missed the measured one by 4 percentage points in the median, but by 19 to 28 in copper, TiN and AuAl₂, and in an earlier test by 38 in VN."}, "notes": ["The spectrum is that of independent particles, without local fields or spin–orbit coupling. The free electrons' damping isn't calculated, but taken as 0.1 eV. The transitions between bands are smeared by 0.1 eV, and their lifetimes, which would smooth peaks and dips, are left out.", "A reflectance is a flat surface's at normal incidence, and the colour is that of its mirror reflection in daylight. They and ε are means over polarisations. The film is free-standing and has that mean ε, and the sunlight is AM1.5G. The sphere is far smaller than the wavelength, and a value for a range is a mean over photon energy. The dip is the lowest clear local minimum from 390 to 750 nm, and its place is only rough.", "r²SCAN puts the filled d bands of Cu too high, so any transitions from them begin too low, in a true metal by some tenths of an eV.", "The lowest plasmon is taken as the first energy at which ε₁ rises through zero with an ε₂ under 2, or under 5 if that zero is sharp. The strongest peak of energy loss can lie far higher. Over 8 eV ε₁ often grazes zero, so the plasmon can be many eV wide, and another zero could have counted. Its energy hasn't been tested against measurement."], "structure": {"cell": {"a": 6.132}, "sites": [["Sc", "4a", 0, 0, 0], ["Cu", "8c", 0.25, 0.25, 0.25], ["Ga", "4b", 0.5, 0.5, 0.5]], "relaxed_in": "r²SCAN", "starting_structure": "a measured one from the Crystallography Open Database"}, "values": {"unscreened_plasma_energy_of_free_electrons_eV": 5.08, "lowest_plasmon_eV": 14.47, "interband_onset_eV": null, "reflectance_percent": {"450 nm": 43, "550 nm": 47, "633 nm": 51, "650 nm": 52}, "permittivity_at_633_nm": {"ε1": -0.11, "ε2": 17}, "dip_in_reflectance": {"wavelength_nm": 420, "reflectance_percent": 38}, "interband_ε2": {"0.5 eV": 18, "0.75 eV": 13, "1 eV": 11, "1.25 eV": 22, "1.5 eV": 24, "2 eV": 16, "3 eV": 11, "5 eV": 10}, "plasmonic_quality_−ε1/ε2_at_633_nm": 0.01, "colour_CIELAB": {"L*": 75, "a*": -1, "b*": 5, "C*": 5}, "sunlight_absorbed_by_an_opaque_piece_percent": 47, "daylight_through_a_10_nm_film_percent": 29, "absorption_of_a_small_sphere_in_water_um2_per_um3": {"400 to 700 nm": 17, "700 to 1350 nm": 6.4}, "mean_interband_ε2_from_800_to_2500_nm": 17}, "ground_state": {"method": "r²SCAN", "program": "dft", "energy_above_hull_meV_per_atom": 21, "magnetic_order": "none"}, "notes_on_the_results": {"notes": ["The mean ε₁ first rises through zero at 1.03 eV, but with an ε₂ of 14 that is too damped to count as a plasmon. The lowest zero that is sharp, or has little loss, is the plasmon at 14.47 eV.", "Up to 8 eV, the mean ε₂ of the transitions between bands has local peaks of 24 at 1.4 eV and 15 at 4.1 eV. It is already over 1 at 0.3 eV, the lowest energy that is looked at, so no onset is given. A clear window, in which it stays under 1 just above the plasmon, is looked for only where the plasmon lies under 5 eV.", "The absorption of a small sphere of it in water has no strong, clear peak between 0.5 and 5 eV, but rises to 51 μm² per μm³ by 5 eV. The sphere's plasmon needs ε₁ near −3.5 and a small ε₂."]}, "run_times": {"this_property": ["r²SCAN single point with independent-particle optics (4 atoms, 1,024 k-points, 24 empty bands): 77 s on 4 vCPUs (AMD EPYC)."]}}